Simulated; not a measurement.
{"formula": "Ta2Ru5B2P", "space_group": "P4/mbm", "property": "optical response and colour of a metal", "method": {"name": "r²SCAN", "program": "dft", "known_error": "In our tests on 21 metals, its reflectance near 633 nm missed the measured one by 4 percentage points in the median, but by 19 to 28 in copper, TiN and AuAl₂, and in an earlier test by 38 in VN."}, "notes": ["The spectrum is that of independent particles, without local fields or spin–orbit coupling. The free electrons' damping isn't calculated, but taken as 0.1 eV. The transitions between bands are smeared by 0.1 eV, and their lifetimes, which would smooth peaks and dips, are left out.", "A reflectance is a flat surface's at normal incidence, and the colour is that of its mirror reflection in daylight. They and ε are means over polarisations. The film is free-standing and has that mean ε, and the sunlight is AM1.5G. The sphere is far smaller than the wavelength, and a value for a range is a mean over photon energy.", "The lowest plasmon is taken as the first energy at which ε₁ rises through zero with an ε₂ under 2, or under 5 if that zero is sharp."], "structure": {"cell": {"a": 9.199, "c": 2.923}, "sites": [["Ta", "4g", 0.176, 0.676, 0], ["Ru", "2c", 0, 0.5, 0.5], ["Ru", "8j", 0.0668, 0.2083, 0.5], ["B", "4g", 0.3751, 0.8751, 0], ["P", "2a", 0, 0, 0]], "relaxed_in": "r²SCAN", "starting_structure": "a guess, made by putting other elements into another crystal's structure, and relaxing or resizing it with learned potentials"}, "values": {"unscreened_plasma_energy_of_free_electrons_eV": 3.31, "least_unscreened_plasma_energy_over_polarisations_eV": 1.98, "polarisation_of_plasmon_and_onset": "along c", "lowest_plasmon_eV": null, "interband_onset_eV": null, "reflectance_percent": {"450 nm": 52, "550 nm": 52, "633 nm": 52, "650 nm": 52}, "permittivity_at_633_nm": {"ε1": 19, "ε2": 25}, "interband_ε2": {"0.5 eV": 15, "0.75 eV": 6.8, "1 eV": 15, "1.25 eV": 21, "1.5 eV": 21, "2 eV": 25, "3 eV": 24, "5 eV": 17}, "colour_CIELAB": {"L*": 77, "a*": 0, "b*": 0, "C*": 0}, "sunlight_absorbed_by_an_opaque_piece_percent": 47, "daylight_through_a_10_nm_film_percent": 16, "width_of_hyperbolic_range_eV": 0.09, "absorption_of_a_small_sphere_in_water_um2_per_um3": {"400 to 700 nm": 7.3, "700 to 1350 nm": 2.6}, "mean_interband_ε2_from_800_to_2500_nm": 15}, "ground_state": {"method": "r²SCAN", "program": "dft", "energy_above_hull_meV_per_atom": 0, "magnetic_order": "none"}, "notes_on_the_results": {"notes": ["The free electrons' plasma energy is 3.31 eV (2.0 across c and 5.0 along c). The plasmon is given for light polarised along c, where the crystal conducts best. That polarisation's ε₁ first rises through zero at 0.77 eV, but with an ε₂ of 9.2 that is too damped to count as a plasmon. That polarisation has no plasmon up to 24 eV.", "Up to 8 eV, the mean ε₂ of the transitions between bands has local peaks of 15 at 0.5 eV and 26 at 2.1 eV. For light polarised along c, the ε₂ of the transitions between bands is already over 1 at 0.3 eV, the lowest energy that is looked at, so no onset is given.", "At 633 nm, by axis, ε is 22 + 30i across c and 13 + 16i along c. Depending on the polarisation, it reflects 56% across c and 45% along c, a contrast of 10 points by the unrounded values.", "The absorption of a small sphere of it in water has no strong, clear peak between 0.5 and 5 eV, but rises to 32 μm² per μm³ by 5 eV. The sphere's plasmon needs ε₁ near −3.5 and a small ε₂.", "From 0.61 eV to 0.70 eV the crystal is hyperbolic: ε₁ is negative for one polarisation and positive for another, and in both larger in size than ε₂. The loss matters least at 0.67 eV, where ε is 19 + 12i across c and −16 + 10i along c. Its lower end is set by the positive ε₁, and just beyond it ε is 17 + 17i across c. Its upper end is set by the negative ε₁, and just beyond it ε is −8.8 + 9.6i along c."]}, "run_times": {"this_property": ["r²SCAN single point with independent-particle optics (20 atoms, 256 k-points, 269 bands, k·p interpolation between the k-points): 5.3 min on 4 vCPUs (AMD EPYC)."]}}